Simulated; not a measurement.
{"formula": "TaV2W3", "space_group": "P4/mmm", "property": "electric field gradients and quadrupole couplings", "method": {"name": "r²SCAN", "program": "dft", "known_error": "In our tests on 74 crystals, 83 quadrupole couplings of various elements lay typically 10% from the measured ones, and within 25% four times in five, though small ones can be far off."}, "notes": ["Spin–orbit coupling is left out, which can move the gradients at and beside Ta and W. In our tests it moved some heavy elements' by next to nothing, and Bi's in Bi₂Se₃ by over half."], "caution": "Some of these results are doubtful; see the notes after them.", "values": {"sites": null}, "structure": {"cell": {"a": 3.122, "c": 9.381}, "sites": [["Ta", "1a", 0, 0, 0], ["V", "2g", 0, 0, 0.3373], ["W", "1d", 0.5, 0.5, 0.5], ["W", "2h", 0.5, 0.5, 0.1783]], "relaxed_in": "r²SCAN", "starting_structure": "a calculated one from the Alexandria database"}, "ground_state": {"method": "r²SCAN", "program": "dft", "energy_above_hull_meV_per_atom": 67, "magnetic_order": "none"}, "notes_on_the_results": {"notes": ["The gradients are for atoms at rest. Vzz is the tensor's principal value of largest size, in 10²¹ V/m², and η its asymmetry. C_Q is the size of eQVzz/h, for ⁵¹V, which has spin 7/2 and Q = −52 mb (Stone, IAEA, INDC(NDS)-0833, 2021). A site's number counts its element's sites in the structure's order. None is given as a value, since a gradient at V didn't settle.", "The gradient at V didn't settle, since its Vzz of about −0.17 changes by 0.05 on a coarser mesh of k-points.", "Vzz at other sites: Ta +0.47, W1 −4.80, W2 +4.14. Vzz at Ta is unsure, since it changes much with the k-points.", "At another element's site that isn't called unsure, a coarser mesh of k-points may change the gradient by up to a quarter, or by 0.04 × 10²¹ V/m² where it is small."]}, "run_times": {"this_property": ["r²SCAN single point with electric field gradients (6 atoms, 4,056 k-points): 11 s on 16 vCPUs (AMD EPYC).", "r²SCAN single point with electric field gradients (6 atoms, 2,000 k-points): 18 s on 4 vCPUs (AMD EPYC).", "Together these used 4.1 vCPU-minutes."]}}